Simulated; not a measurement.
{"formula": "Cs5USe5", "space_group": "C2/m", "property": "effective masses", "method": {"name": "r²SCAN+rVV10 without spin–orbit coupling or phonons, as the bare bands' conductivity masses, averaged over each edge's carriers at 300 K", "program": "The DFT code and BoltzTraP2 26.3.1"}, "notes": ["A carrier's mass is the harmonic mean over directions.", "The distance to the next band is the least at one k-point, among the states within 0.1 eV of the edge.", "The moments are held in their order, which a real crystal may have lost at 300 K. Another order, even of nearly the same energy, can halve or double a heavy mass.", "Values are capped at 50 mₑ. A heavier mass is only rough, and the interpolation's noise can make it far too light.", "In reality an actinide's 5f bands are much changed by spin–orbit coupling and by correlation, which are left out, so the figures for any edge that is made of them are only a rough guide.", "The remaining notes are on the crystal's structure and ground state.", "A partly filled 5f shell has several states in r²SCAN, and a calculation can end in one that is up to 0.1 eV per atom above the lowest, with another gap and another ranking of the magnetic orders.", "The ground state's moments on uranium are the spins alone, without the orbital moments that spin–orbit coupling brings. The real moments on uranium, and their order, may be quite different, or they may vanish.", "r²SCAN puts the filled 5f levels of uranium too high and the empty ones too low, so the real gap may be much wider than r²SCAN's.", "With spin–orbit coupling a gap in r²SCAN+rVV10 is usually too narrow, so it needn't be nearer the real one than the gap without.", "r²SCAN+rVV10 can choose the wrong magnetic order, or give one to a crystal that really has none."], "caution": "Some of these results are doubtful; see the notes after them.", "values": {"electron_mass_mₑ": 4.5, "electron_masses_by_direction_mₑ": {"along b": 1.5, "at 4° from a": "over 50", "at 4° from the normal to the ab plane": "over 50"}, "electron_density_of_states_mass_mₑ": 7.8, "effective_density_of_conduction_states_at_300_K_per_cm3": 5.5e+20, "distance_to_the_next_conduction_band_of_its_spin_eV": 0.01, "hole_mass_mₑ": 2.3, "hole_masses_by_direction_mₑ": {"along b": 1.0, "along c": 4.2, "normal to the bc plane": 15}, "hole_density_of_states_mass_mₑ": 7.0, "effective_density_of_valence_states_at_300_K_per_cm3": 4.6e+20, "distance_to_the_next_valence_band_of_its_spin_eV": 0.0}, "structure": {"cell": {"a": 17.779, "b": 5.902, "c": 9.199, "beta": 116.74}, "sites": [["Cs", "2a", 0, 0, 0], ["Cs", "4i", 0.2913, 0, 0.2428], ["Cs", "4i", 0.3433, 0, 0.7364], ["U", "2c", 0, 0, 0.5], ["Se", "2d", 0, 0.5, 0.5], ["Se", "4i", 0.1332, 0, 0.4217], ["Se", "4i", 0.1239, 0, 0.8172]], "relaxed_in": "r²SCAN+rVV10", "starting_structure": "a calculated one from the Alexandria database"}, "ground_state": {"method": "r²SCAN+rVV10", "program": "dft", "energy_above_hull_meV_per_atom": 65, "magnetic_order": "antiferromagnetic"}, "notes_on_the_results": {"notes": ["Electrons: 1.54 mₑ along b, 75 at 4° from a and 110 at 4° from the normal to the ab plane, with a harmonic mean of 4.46. Their density-of-states mass, with all bands and valleys, is 7.85 mₑ. At the edge's own wavevector, the next band of its spin lies 0.19 eV higher. Among the states within 0.1 eV of the edge, that vertical distance falls to about 0.01 eV.", "The magnetic cell is twice as large as the crystal's primitive cell. That folds the bands, so the next band can be the same one, brought from another wavevector.", "The remaining notes are on the crystal's structure and ground state.", "The crystal's relaxation moved far from the starting structure.", "The ground state's band edges weren't searched for again with spin–orbit coupling, so its gap with that may be too wide."], "on_the_method": {"known_error": "We have no test on magnets or on bands as narrow as its electrons', whose masses depend strongly on the functional, and whose real carriers often hop as small polarons."}}, "run_times": {"this_property": ["r²SCAN+rVV10 single point with band energies, 7 runs (22 atoms, 60 k-points, spin-polarised): from 78 s (bands at 1 k-point) to 7.6 min (bands at 320 k-points) on 16 vCPUs, summing to 30 min.", "BoltzTraP2, band interpolation and Boltzmann transport (22 atoms, 20 bands, 560 irreducible k-points): 30 s on 4 vCPUs (AMD EPYC).", "Together these used 8.0 vCPU-hours."]}}